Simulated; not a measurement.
{"formula": "SrAm2(PO4)2", "space_group": "R-3m", "property": "effective masses", "method": {"name": "r²SCAN without spin–orbit coupling or phonons, as the bare bands' conductivity masses, averaged over each edge's carriers at 300 K", "program": "The DFT code and BoltzTraP2 26.3.1"}, "notes": ["A carrier's mass is the harmonic mean over directions.", "The distance to the next band is the least at one k-point, among the states within 0.1 eV of the edge.", "A density-of-states mass is that of one band with both spins which would hold as many carriers.", "The moments are held in their order, which a real crystal may have lost at 300 K. Another order, even of nearly the same energy, can halve or double a heavy mass.", "Values are capped at 50 mₑ. A heavier mass is only rough, and the interpolation's noise can make it far too light.", "In reality an actinide's 5f bands are much changed by spin–orbit coupling and by correlation, which are left out, so the figures for any edge that is made of them are only a rough guide.", "The remaining notes are on the crystal's structure and ground state.", "Nearly all the compounds of Am from which the hull is built are copies of like elements' compounds, so a missing competing phase is likelier than usual.", "A partly filled 5f shell has several states in r²SCAN, and a calculation can end in one that is up to 0.1 eV per atom above the lowest, with another gap and another ranking of the magnetic orders. In our tests against measurement, r²SCAN bound trivalent americium too weakly, by about 0.8 eV for each Am atom, and tetravalent by 0.4. So it can make americium divalent where it really isn't.", "The ground state's moments on americium are the spins alone, without the orbital moments that spin–orbit coupling brings. In trivalent americium, the usual kind, the orbital moment cancels the spin, so americium may really have no moment.", "r²SCAN puts the filled 5f levels of americium too high and the empty ones too low, so the real gap may be much wider than r²SCAN's, as it was by 1.5 to 2 eV in our tests of three dioxides.", "With spin–orbit coupling a gap in r²SCAN is usually too narrow, so it needn't be nearer the real one than the gap without.", "r²SCAN can choose the wrong magnetic order, or give one to a crystal that really has none."], "caution": "Some of these results are doubtful; see the notes after them.", "values": {"electron_mass_mₑ": 0.4, "electron_masses_by_direction_mₑ": {"in the ab plane": 0.37, "along c": 0.48}, "electron_density_of_states_mass_mₑ": 0.25, "effective_density_of_conduction_states_at_300_K_per_cm3": 3.1e+18, "conduction_bottom_at": "Γ", "distance_to_the_next_conduction_band_of_its_spin_eV": 0.43, "distance_to_the_conduction_bottom_of_the_other_spin_eV": 0.61, "hole_mass_mₑ": 28, "hole_masses_by_direction_mₑ": {"in the ab plane": 20, "along c": "over 50"}, "hole_density_of_states_mass_mₑ": 18, "effective_density_of_valence_states_at_300_K_per_cm3": 1.9e+21, "valence_top_at": "Γ", "distance_to_the_next_valence_band_of_its_spin_eV": 0.0, "distance_to_the_valence_top_of_the_other_spin_eV": "over 3"}, "structure": {"cell": {"a": 5.412, "c": 19.908}, "sites": [["Sr", "3a", 0, 0, 0], ["Am", "6c", 0, 0, 0.2038], ["P", "6c", 0, 0, 0.4054], ["O", "6c", 0, 0, 0.3286], ["O", "18h", 0.1553, 0.8447, 0.5679]], "relaxed_in": "r²SCAN", "starting_structure": "a guess, made by putting other elements into another crystal's structure, with its cell estimated from like compounds, by learned potentials and a fit to DFT's volumes"}, "ground_state": {"method": "r²SCAN", "program": "dft", "energy_above_hull_meV_per_atom": 26, "magnetic_order": "ferromagnetic"}, "notes_on_the_results": {"notes": ["Spin–orbit coupling, which is left out, takes much of r²SCAN's gap, so the real masses may be far from these, and even several times lighter.", "Holes, whose edge lies at Γ: 20.4 mₑ in the ab plane and 120 along c, with a harmonic mean of 28.1. Their density-of-states mass, that of one band with both spins which would hold as many carriers as all their valleys do, is 17.6 mₑ. At the edge's own wavevector, the next band of its spin lies 0.10 eV lower. Among the states within 0.1 eV of the edge, that vertical distance falls to zero. The other spin's edge lies about 4.41 eV lower.", "The gap of these bands, 1.24 eV, is well under HSE06's, 2.53, so their edges may be other states than the real ones, or have other shapes.", "The interpolation failed our checks on a uniform k-mesh of 320 points, so these masses are from one of 1,024, with any finer points near the band edges."], "on_the_method": {"known_error": "We have no test on magnets or on bands as narrow as its holes', whose masses depend strongly on the functional, and whose real carriers often hop as small polarons."}}, "run_times": {"this_property": ["r²SCAN single point with band energies, 11 runs (13 atoms, 242 k-points, spin-polarised): from 17 s (bands at 111 k-points) to 94 s (bands at 320 k-points) on 16 vCPUs (Intel Xeon), summing to 9.6 min.", "r²SCAN single point with band energies, 3 runs (13 atoms, 242 k-points, spin-polarised): from 68 s (bands at 1 k-point) to 83 s (bands at 12 k-points) on 4 vCPUs (Intel Xeon), summing to 3.7 min.", "BoltzTraP2, band interpolation and Boltzmann transport (13 atoms, 16 bands, 216 irreducible k-points): 18 s on 4 vCPUs (AMD EPYC).", "BoltzTraP2, band interpolation and Boltzmann transport (13 atoms, 16 bands, 772 irreducible k-points): 1.7 min on 32 vCPUs (AMD EPYC).", "Together these used 3.7 vCPU-hours."]}}